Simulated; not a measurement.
{"series": "Reduction of Ti(IV) with n × chloride, at a net charge of 0, to Ti(III), with a proton for each electron", "what_changes": "the number of ligands, n", "about": "These values are gathered from the members' own records, and the series may have further members that aren't given here. A pair of members is compared in the methods that have both. The methods disagree on it if two put it in opposite orders, each by more than any stated margin, and it's otherwise too close to tell if one is within that margin. Signs are counted likewise. A percentage is null where the mean size is within the margin. Agreement between methods doesn't show that they're right.", "quantities": [{"quantity": "standard potential against the hydrogen electrode, in V, with 12 outer waters", "methods_and_checks": ["Single points in def2-TZVPD and SMD water, with any CCSD(T) in a local approximation (DLPNO) and near its basis limit, on B3LYP-D4's structures and vibrations of the lowest forms that a learned potential proposed, at 25 °C. Any CCSD(T) has ωB97M-V's outer waters. All methods share their arrangements, which scatter by about 6 kJ/mol a solute, so small differences between members may be chance. Against 76 potentials that were measured, or follow from measured constants, ωB97M-V's values with 12 outer waters were 0.20 V off on average (34% of their mean size), with a mean error of +0.12. The other methods' average misses were: PBE0-D3(BJ) 0.19, r²SCAN-D4 0.31, CCSD(T) 0.08 (on 12). Between like-charged cases that differ only in the ion or the ligand, the 104 changes were off by 35% of their measured mean size, and 96% of the 83 of 0.2 V or more had the right sign. Within one oxidation state, the 46 changes were off by 14% of their measured mean size, and 100% of the 35 of 0.2 V or more had the right sign. The check of ωB97M-V, whose marks were 0.3 V, 50% and 85%, was passed."], "members": [{"member": "n = 1", "note": "[TiCl(OH)₃(H₂O)₂] + H⁺ + e⁻ ⇌ [TiCl(OH)₂(H₂O)₃].", "ωB97M-V": 0.09, "PBE0-D3(BJ)": -0.1, "r²SCAN-D4": -0.58}, {"member": "n = 2", "note": "[TiOCl₂(H₂O)₃] + H⁺ + e⁻ ⇌ [TiCl₂(OH)(H₂O)₃]. Its record lists a doubt.", "ωB97M-V": 0.29, "PBE0-D3(BJ)": 0.13, "r²SCAN-D4": -0.34}, {"member": "n = 3", "note": "[TiCl₃(OH)(H₂O)₂] + H⁺ + e⁻ ⇌ [TiCl₃(H₂O)₃].", "ωB97M-V": 0.33, "PBE0-D3(BJ)": 0.2, "r²SCAN-D4": -0.37}], "agreement": {"margin": 0.05, "all methods": {"on_each_member's_sign": {"agree": 0, "disagree": 3}, "on_each_pair's_order": {"agree": 2, "disagree": 0, "too_close_to_tell": 1}}, "PBE0-D3(BJ) against ωB97M-V": {"on_each_member's_sign": {"agree": 2, "disagree": 1}, "on_each_pair's_order": {"agree": 2, "disagree": 0, "too_close_to_tell": 1}, "mean_difference": -0.16, "mean_absolute_difference_as_percent_of_the_mean_size": 67.6, "mean_absolute_difference_in_changes_between_members_as_percent_of_their_mean_size": 25.0}, "r²SCAN-D4 against ωB97M-V": {"on_each_member's_sign": {"agree": 0, "disagree": 3}, "on_each_pair's_order": {"agree": 2, "disagree": 0, "too_close_to_tell": 1}, "mean_difference": -0.667, "mean_absolute_difference_as_percent_of_the_mean_size": 281.7, "mean_absolute_difference_in_changes_between_members_as_percent_of_their_mean_size": 29.2}}}, {"quantity": "standard potential against the hydrogen electrode, in V, with no outer waters", "methods_and_checks": ["Single points in def2-TZVPD and SMD water, with any CCSD(T) in a local approximation (DLPNO) and near its basis limit, on B3LYP-D4's structures and vibrations of the lowest forms that a learned potential proposed, at 25 °C. Each species' form was chosen by ωB97M-V, allowing for outer waters, and so needn't be its lowest without them, or in another method. Against 76 potentials that were measured, or follow from measured constants, ωB97M-V's values with no outer waters were 0.47 V off on average (83% of their mean size), with a mean error of +0.43. The other methods' average misses were: PBE0-D3(BJ) 0.36, r²SCAN-D4 0.27, LC-ωPBE-D3(BJ) 0.44, CCSD(T) 0.29 (on 12). Between like-charged cases that differ only in the ion or the ligand, the 104 changes were off by 29% of their measured mean size, and 99% of the 83 of 0.2 V or more had the right sign. Within one oxidation state, the 46 changes were off by 18% of their measured mean size, and 100% of the 35 of 0.2 V or more had the right sign. The check of ωB97M-V, whose marks were 0.3 V, 50% and 85%, was missed."], "members": [{"member": "n = 1", "note": "[TiCl(OH)₃(H₂O)₂] + H⁺ + e⁻ ⇌ [TiCl(OH)₂(H₂O)₃].", "ωB97M-V": -0.1, "PBE0-D3(BJ)": -0.28, "r²SCAN-D4": -0.79, "LC-ωPBE-D3(BJ)": -0.02}, {"member": "n = 2", "note": "[TiOCl₂(H₂O)₃] + H⁺ + e⁻ ⇌ [TiCl₂(OH)(H₂O)₃]. Its record lists a doubt.", "ωB97M-V": 0.28, "PBE0-D3(BJ)": 0.14, "r²SCAN-D4": -0.33, "LC-ωPBE-D3(BJ)": 0.32}, {"member": "n = 3", "note": "[TiCl₃(OH)(H₂O)₂] + H⁺ + e⁻ ⇌ [TiCl₃(H₂O)₃].", "ωB97M-V": 0.48, "PBE0-D3(BJ)": 0.26, "r²SCAN-D4": -0.28, "LC-ωPBE-D3(BJ)": 0.59}], "agreement": {"margin": 0.05, "all methods": {"on_each_member's_sign": {"agree": 0, "disagree": 2, "too_close_to_tell": 1}, "on_each_pair's_order": {"agree": 2, "disagree": 0, "too_close_to_tell": 1}}, "PBE0-D3(BJ) against ωB97M-V": {"on_each_member's_sign": {"agree": 3, "disagree": 0}, "on_each_pair's_order": {"agree": 3, "disagree": 0}, "mean_difference": -0.18, "mean_absolute_difference_as_percent_of_the_mean_size": 62.8, "mean_absolute_difference_in_changes_between_members_as_percent_of_their_mean_size": 13.8}, "r²SCAN-D4 against ωB97M-V": {"on_each_member's_sign": {"agree": 1, "disagree": 2}, "on_each_pair's_order": {"agree": 2, "disagree": 0, "too_close_to_tell": 1}, "mean_difference": -0.687, "mean_absolute_difference_as_percent_of_the_mean_size": 239.5, "mean_absolute_difference_in_changes_between_members_as_percent_of_their_mean_size": 25.9}, "LC-ωPBE-D3(BJ) against ωB97M-V": {"on_each_member's_sign": {"agree": 2, "disagree": 0, "too_close_to_tell": 1}, "on_each_pair's_order": {"agree": 3, "disagree": 0}, "mean_difference": 0.0767, "mean_absolute_difference_as_percent_of_the_mean_size": 26.7, "mean_absolute_difference_in_changes_between_members_as_percent_of_their_mean_size": 12.1}}}]}